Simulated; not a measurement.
{"formula": "Fe3C", "space_group": "Pnma", "property": "relaxed structure and ground state", "method": {"name": "BLYP", "program": "dft", "in_general": "The crystal is relaxed with density functional theory in a plane-wave PAW code, using BLYP, a GGA functional, with spin. DFT starts from a learned potential's guess (PET-MAD or PET-OMat) where that lies near the starting structure, and from the starting structure too where the guess goes far. A few collinear magnetic orders are tried wherever a moment survives, and the relaxation keeps the starting symmetry unless such an order lowers it. All this is at 0 K, for perfectly ordered crystals, without zero-point energy, spin–orbit coupling, a Hubbard U or long-range dispersion forces."}, "structure": {"cell": {"a": 5.08, "b": 6.834, "c": 4.579}, "sites": [["Fe", "4c", 0.0372, 0.25, 0.1698], ["Fe", "8d", 0.1745, 0.0695, 0.6736], ["C", "4c", 0.3748, 0.25, 0.9399]], "relaxed_in": "BLYP", "starting_structure": "a measured one from the Crystallography Open Database", "before_relaxation": {"space_group": "Pnma", "cell": {"a": 5.092, "b": 6.741, "c": 4.527}, "sites": [["Fe", "4c", 0.0388, 0.25, 0.1578], ["Fe", "8d", 0.1834, 0.0689, 0.6656], ["C", "4c", 0.3764, 0.25, 0.9426]]}}, "values": {"volume_Å3_per_atom": 9.93, "density_g_per_cm3": 7.5, "formation_energy_eV_per_atom": 0.141, "band_gap_eV": 0.0, "magnetic_order": "ferromagnetic", "net_spin_moment_μB_per_formula_unit": 5.73, "largest_atomic_spin_moment_μB": 1.89}, "measured": ["Measured at an unlisted temperature: a = 5.092 Å, b = 6.741 Å and c = 4.527 Å (Fruchart et al., Journal of Solid State Chemistry, 1984; COD 1008725). The relaxed volume is 2.3% larger. In the measured cell, the relaxed fractional coordinates put every atom within 0.06 Å of its measured place."], "notes_on_the_results": {"notes": ["Relaxed Fe₃C: space group Pnma, 16 atoms in the primitive cell, 9.93 Å³ per atom, 7.50 g/cm³", "Neighbours: Fe1 has 2 C at 1.97 and 2.01 Å (146° apart) and 12 Fe at 2.54 to 2.72 Å. Fe2 has 3 C (1 at 2.01, 1 at 2.03 and 1 at 2.44 Å, the nearest two 99° apart) and 11 Fe at 2.47 to 2.72 Å. C has 8 Fe (6 at 1.97 to 2.03 and 2 at 2.44 Å).", "Formation energy: 0.141 eV per atom, from ferromagnetic bcc Fe (space group Im-3m) and graphite (space group P6_3/mmc).", "Magnetism: ferromagnetic, with a net moment of 5.73 μB per formula unit (μ₀M = 1.679 T). The moments within atomic spheres, whose radii are about 0.4 of each atom's shortest bond and so grow with it, are Fe1 1.89, Fe2 1.87, C −0.14 μB.", "This is the lowest state found from 16 collinear starts. On the structure relaxed from parallel spins, rougher runs with fewer k-points give the states these energies in meV per Fe, by the share of pairs that are opposed: parallel, 0; none of Fe2–Fe2 at 2.47 Å, none of Fe1–Fe2 at 2.54 Å, all of Fe2–Fe2 at 2.56 Å and all at 2.59 Å, +94; all of Fe2–Fe2 at 2.47 Å, half of Fe1–Fe2 at 2.54 Å, none of Fe2–Fe2 at 2.56 Å and none at 2.59 Å, +97. With each relaxed and with the full k-points, the best other state (none of Fe2–Fe2 at 2.47 Å, all of Fe1–Fe2 at 2.54 Å, all of Fe2–Fe2 at 2.56 Å and all at 2.59 Å) lies 79 meV per Fe higher. The list leaves out further states, from +99 up.", "Band gap (BLYP): none, so it is a metal. The density of states at the Fermi level, averaged over about 0.1 eV, is 0.68 per eV per atom. Its spin polarisation is 12%, in favour of the minority spin."]}, "run_times": {"this_calculation": ["BLYP single point, 12 runs (16 atoms): from 15 s (200 k-points, light settings) to 2.4 min (180 k-points, spin-polarised, light settings) on 4 vCPUs, summing to 18 min.", "BLYP single point, 8 runs (spin-polarised): from 9 s (16 atoms, 200 k-points, light settings) to 71 s (16 atoms, 540 k-points) on 16 vCPUs, summing to 4.1 min.", "BLYP relaxation, 3 runs (16 atoms, 240 k-points, spin-polarised): from 1.7 min (6 steps) to 2.9 min (7 steps) on 16 vCPUs, summing to 6.8 min.", "BLYP single point with band energies (16 atoms, 540 k-points, bands at 250 k-points, spin-polarised): 80 s on 16 vCPUs (Intel Xeon).", "Together these used 4.4 vCPU-hours."]}}